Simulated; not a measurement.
{"property": "XPS core-level shifts at a defect", "host": "diamond", "formula": "C", "space_group": "Fd-3m", "defect": "Be on a site of C next to Mg on a site of C", "symbol": "Be_C–Mg_C(-2)", "charge": -2, "series": ["Core-level shifts of Mg in diamond", "Core-level shifts of Be in diamond", "Core-level shifts of the host's atoms around a guest on a site of C next to Mg on a site of C in diamond"], "method": "Every value is calculated by DFT, and not measured, in the plane-wave PAW program VASP 6.6.1. The cell has 216 sites, on a lattice from r²SCAN in our DFT code, with one mean-value k-point, a cutoff of 410 eV and the PAW files Be_GW, C and Mg_GW. The start is the lowest state of this charge in an earlier search of many sites, shapes and spins, in r²SCAN and HSE06. Its relaxation is in the meta-GGA r²SCAN, as a closed shell. That state's bonds, charges and core levels are used to choose at most three atoms, within 5.5 Å of the defect. On that structure, r²SCAN, the screened hybrid HSE06 and the GGA PBEsol give each one's binding energy as the difference of two total energies (ΔSCF), without and with a whole core hole. Its electron leaves the cell, the valence electrons relax, and the atoms and the other core electrons are held. The hole has no spin, and there is no spin–orbit coupling. Such an energy holds a constant of the PAW file, so only its shift is given, from a reference in the same supercell. Our own code aligns each cell with the perfect one by its far atoms' core levels, and takes out the potential of a charged defect's images, as Kumagai and Oba's point charges (Phys. Rev. B 89, 195205) in the crystal's calculated static permittivity. The warm-ups start from neutral atoms' density, which in a charged cell draws a harmless warning from VASP's mixer (BRMIX).", "definitions": "A positive shift is to a higher binding energy. It's that between two peaks of one sample, with one Fermi level, in the limit of few defects. A defect that moves the Fermi level also moves all the peaks together, which isn't counted. A charged defect's own potential is counted, with no screening by free carriers or by a nearby defect of the other sign. The initial-state part is from the Kohn–Sham core level in the ground state, and the screening part is the rest, which is negative where the electrons screen the hole better than at the reference. The final state is the one that an SCF with a closed shell reached, and there are no satellites, widths or intensities. Few atoms lie beside a dilute defect, so a shift doesn't show that its peak could be seen. A small v is a vacancy.", "lab_check": "This method missed its lab check, whose mark was a mean miss of 25%. On 36 shifts of a host's atom with one or two known bonds changed, r²SCAN's mean miss was 0.63 eV, or 56% of the measured shifts' mean size (59% in HSE06 and 52% in PBEsol). Of the 34 that were measured at 0.3 eV or more, it gave 33 the right sign and 1 almost no shift, but it gave the smaller shift of Si–H in silicon the wrong sign. All are lines of O, C, Si, Ge or As, so no metal's line was checked, and none was measured at a lone defect in a bulk crystal. They are of the same bond at a surface, at an interface or in a film, where its strain, screening and charge differ. Our shift was too large in 13 of the 14 where our defect was charged (mostly O–H), and too small in 15 of the 22 where it was neutral. On 6 shifts between two forms of a guest, mostly in heavily doped or implanted samples, r²SCAN's mean miss was 2.55 eV (89%), with every sign right. Most of that miss is from two shifts in SiO₂ between forms of opposite charge, which it made about 2.5 times too large.", "known_error": "In our tests in r²SCAN, a cell about twice as large moved 35 shifts at 16 charged defects by a mean 0.02 eV (1.5% of their mean size) and at most 0.08, and 12 shifts at 6 neutral ones by a mean 0.04 eV (6%) and at most 0.15, at a deep defect in silicon. A cutoff of 600 eV with harder PAW files for the light elements moved 20 shifts by a mean 0.01 eV (0.7%). Like atoms' core levels in the perfect cells differ by up to 0.04 eV, and mostly by under 0.01, so a shift of under 0.1 eV means little. Searching 61 defects again, with three times the random moves, found a lower state at 7 of their 183 stable charges (4%).", "notes": ["A list of an atom's neighbours stops at twelve or fourteen, and may skip mere contacts, so more atoms can lie within its range of lengths.", "With one k-point, atoms that should be alike beside a deep defect in silicon can differ in their places and shifts, and the most shifted of them is the one given. This host has shown the same error.", "In our test on one pair of gas molecules, the frozen core of this PAW file for Mg made the Mg 2p shift 13% larger than all-electron ΔSCF's in PySCF.", "For Be 1s, r²SCAN's initial-state shifts are rough, and so are its screening parts. The whole shifts aren't affected."], "lines": [{"line": "Mg 2p", "atom": "Mg1", "which": "the defect's own Mg", "neighbours_in_r²SCAN": "1 Be at 1.92 Å and 12 C at 1.92 to 2.60 Å", "against": "the line of Mg_C(-2) in the same crystal", "shift_eV": {"r²SCAN": 1.33, "HSE06": 1.36, "PBEsol": 1.2}, "agreement_between_methods": "The three methods agree on the sign. They span 0.16 eV, or 12% of their mean size.", "parts_in_r²SCAN_eV": {"initial_state": 1.16, "screening": 0.17}, "alignment_and_images_included_in_r²SCAN_eV": 0.0, "reference_sites_in_r²SCAN": [{"neighbours": "14 C at 1.83 to 2.56 Å"}]}, {"line": "Be 1s", "atom": "Be2", "which": "the defect's own Be", "neighbours_in_r²SCAN": "6 C at 1.61 to 1.95 Å and 1 Mg at 1.92 Å", "against": "the line of Be_C(-2) in the same crystal", "shift_eV": {"r²SCAN": 4.32, "HSE06": 4.38, "PBEsol": 4.1}, "agreement_between_methods": "The three methods agree on the sign. They span 0.28 eV, or 7% of their mean size.", "parts_in_r²SCAN_eV": {"initial_state": 4.22, "screening": 0.1}, "alignment_and_images_included_in_r²SCAN_eV": 0.06, "reference_sites_in_r²SCAN": [{"neighbours": "4 C at 1.64 to 1.65 Å"}]}, {"line": "C 1s", "atom": "C5", "which": "the C whose bonds the defect changes most, or one of several such, which is on or near a site of its own, 1.6 Å from the nearest part of the defect", "neighbours_in_r²SCAN": "3 C at 1.51 to 1.55 Å, 1 Be at 1.61 Å and 1 Mg at 2.25 Å", "against": "the line of C in the perfect crystal", "shift_eV": {"r²SCAN": -3.05, "HSE06": -3.11, "PBEsol": -2.98}, "agreement_between_methods": "The three methods agree on the sign. They span 0.13 eV, or 4% of their mean size.", "parts_in_r²SCAN_eV": {"initial_state": -3.12, "screening": 0.07}, "alignment_and_images_included_in_r²SCAN_eV": -1.21, "reference_sites_in_r²SCAN": [{"neighbours": "4 C at 1.54 Å"}]}], "structure_in_r²SCAN": {"shape": "One Mg lies 0.45 Å from a 4-fold site of C, with 1 Be at 1.92 Å and 11 C at 1.92 to 2.60 Å. One Be lies 0.83 Å from a 4-fold site of C, with 6 C at 1.61 to 1.95 Å and 1 Mg at 1.92 Å. Those two atoms are 1.92 Å apart.", "largest_force_eV_per_Å": 0.02, "triplet_above_the_closed_shell_at_this_structure_and_k_point_eV": 2.99, "nearest_and_most_shifted_atoms": {"columns": "atom, x, y and z (Å from the defect's middle), and initial-state shift (eV; Be 1s, C 1s and Mg 2p) from its own site in the perfect crystal, or for one of the defect's own atoms from its reference", "rows": ["Mg1 -0.554 -0.555 0.554 +1.16", "Be2 0.554 0.555 -0.554 +4.22", "C3 1.017 1.017 0.918 -3.12", "C4 -0.917 1.017 -1.017 -3.12", "C5 1.018 -0.916 -1.017 -3.12", "C6 -1.805 -1.804 -0.202 -4.78", "C7 0.202 -1.804 1.805 -4.78", "C8 -1.805 0.201 1.805 -4.76", "C9 1.881 1.881 -0.042 -0.75", "C10 0.042 1.882 -1.881 -0.75", "C11 1.882 0.042 -1.881 -0.76", "C12 0.962 2.760 -0.961 -0.71", "C13 0.962 0.961 -2.760 -0.71", "C14 2.761 0.961 -0.961 -0.71", "C15 -0.842 -2.621 -0.995 -1.82", "C16 0.996 -2.621 0.843 -1.82", "C17 0.996 -0.843 2.623 -1.82"]}, "references": {"Be_C(-2)": "One Be lies on a 4-fold site of C, with 4 C at 1.64 to 1.65 Å.", "Mg_C(-2)": "One Mg lies on a 4-fold site of C, with 12 C at 1.83 to 2.56 Å."}, "primitive_cell_Å": ["0.0000 1.7799 -1.7799", "-1.7799 -1.7799 0.0000", "0.0000 1.7799 1.7799"], "supercell_matrix": [[-3, 0, 3], [-3, 0, -3], [-3, -6, -3]], "nearest_image_Å": 10.7}, "run_times": ["r²SCAN relaxation in VASP, with core levels and a triplet's single point, 3 runs (216 atoms): 443 to 759 s each on 16 vCPUs (AMD EPYC).", "r²SCAN relaxation of the perfect cell in VASP, with core levels and Bader charges (216 atoms): 156 s on 16 vCPUs (AMD EPYC).", "r²SCAN single point in VASP, and its Bader charges in critic2 (216 atoms): 141 s on 16 vCPUs (AMD EPYC).", "r²SCAN single points without a core hole and with each, in VASP, from a semilocal warm-up, 4 runs (216 atoms): 164 to 983 s each on 16 vCPUs (AMD EPYC, Intel Xeon).", "HSE06 single point without a core hole, in VASP, from a semilocal warm-up, 4 runs (216 atoms): 373 to 435 s each on 16 vCPUs (AMD EPYC, Intel Xeon).", "HSE06 single point with a core hole, in VASP, from a semilocal warm-up, 6 runs (216 atoms): 294 to 471 s each on 16 vCPUs (AMD EPYC, Intel Xeon).", "PBEsol single points without a core hole and with each, in VASP, from a semilocal warm-up, 4 runs (216 atoms): 91 to 479 s each on 16 vCPUs (AMD EPYC, Intel Xeon).", "PBEsol single point without a core hole, in VASP, from a semilocal warm-up (216 atoms): 80 s on 16 vCPUs (AMD EPYC)."]}